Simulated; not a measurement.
{"formula": "Cd2PaVO6", "space_group": "R3", "property": "orbital make-up of the electronic states", "method": {"name": "r²SCAN, with Löwdin's projections of the states", "program": "our DFT code", "known_error": "In our tests on 61 crystals, our DFT code and VASP agreed within 0.05 eV on a centre and 1 point on a share nine times in ten, but another choice of orbitals often changes a share by 10 to 60% of itself, and typically moves a centre by 0.1 eV, or by 0.3 for an early metal's d and 0.7 for a metal's p."}, "notes": ["Our DFT code projects the states on free atoms' orbitals, made orthogonal by Löwdin's method, and our own script averages over energy, so counts and shares are approximate.", "A shell's centre is the mean energy of the middle 80% of its filled states, over all its element's atoms, and its marks are the means around their 10% and 90% points. Its count includes its share of the bonds, so a formally empty shell has one too.", "What a shell has below the lowest energy that is counted, as in the 2s bands of N, O and F, is left out, so its count can be short.", "In our tests against measurement (in arXiv:1505.05245 and arXiv:2007.11150), r²SCAN put the d states of Zn and Cd 1.6 to 3.2 eV too high.", "Energies are from the valence-band top, and states are counted down to −12 eV, or −17 for Cd 4d. A shell may have gaps between its marks, so its centre is a mean and needn't be a level. Weight in a distant band can pull a mark far out, and the centre too.", "In reality the 5f states of Pa are much changed by spin–orbit coupling and by correlation, which are left out, so their figures are only a rough guide.", "The shares of the highest filled and the lowest empty state are means over any states that are degenerate with them. Those within 0.3 eV can differ, since a flatter band nearby can outweigh that state.", "The rest of the states lies in shells that aren't named, such as most elements' outer s, or in no orbital, as between the atoms. At the lowest empty state it is so large that the named shells are a poor description. Most metals' empty p shells aren't projected on, so their neighbours' counts and shares take in part of that weight.", "The d shell of Pa is wide enough to take in part of the neighbours' states, so its weight in the filled states can be too high.", "The remaining notes are on the crystal's structure and ground state.", "Few compounds of Pa have been made, so a missing competing phase is likelier than usual.", "r²SCAN can choose the wrong magnetic order, or give one to a crystal that really has none."], "caution": "The crystal's structure or ground state is in some doubt; see the notes after the results.", "values": {"filled_shells": {"Cd 4d": {"electrons_per_atom": 9.9, "centre_eV": -8.93, "lower_mark_eV": -9.2, "upper_mark_eV": -7.7}, "Pa 6d": {"electrons_per_atom": 1.7, "centre_eV": -5.59, "lower_mark_eV": -7.5, "upper_mark_eV": -3.7}, "Pa 5f": {"electrons_per_atom": 1.6, "centre_eV": -4.01, "lower_mark_eV": -5.8, "upper_mark_eV": -2.3}, "V 3d": {"electrons_per_atom": 3.1, "centre_eV": -2.39, "lower_mark_eV": -6.0, "upper_mark_eV": -0.1}, "O 2p": {"electrons_per_atom": 4.9, "centre_eV": -4.35, "lower_mark_eV": -6.6, "upper_mark_eV": -2.8}}, "shares_within_0.3_eV_of_the_valence_band_top_percent": {"V 3d": 77, "O 2p": 14, "Pa 5f": 4, "Pa 6d": 1, "the rest": 3}, "shares_within_0.3_eV_of_the_conduction_band_bottom_percent": {"V 3d": 75, "Pa 5f": 9, "O 2p": 7, "Pa 6d": 2, "the rest": 7}, "shares_of_the_highest_filled_state_percent": {"V 3d": 77, "O 2p": 20, "the rest": 2}, "shares_of_the_lowest_empty_state_percent": {"V 3d": 35, "O 2p": 7, "Pa 6d": 3, "Cd 4d": 1, "the rest": 54}, "other_spins_edge_below_the_valence_band_top_eV": 2.48, "other_spins_edge_above_the_conduction_band_bottom_eV": 0.14, "top_and_bottom_have_opposite_spins": false}, "structure": {"cell": {"a": 5.569, "c": 14.494}, "sites": [["Cd", "3a", 0, 0, 0], ["Cd", "3a", 0, 0, 0.4937], ["Pa", "3a", 0, 0, 0.2238], ["V", "3a", 0, 0, 0.7221], ["O", "9b", 0.0552, 0.3313, 0.796], ["O", "9b", 0.0673, 0.7085, 0.3027]], "relaxed_in": "r²SCAN", "starting_structure": "a calculated one from the Alexandria database"}, "ground_state": {"method": "r²SCAN", "program": "our DFT code", "energy_above_hull_meV_per_atom": 96, "magnetic_order": "ferromagnetic", "kind_of_order_is_decided_in_this_method": false}, "notes_on_the_results": {"notes": ["The remaining notes are on the crystal's structure and ground state.", "The magnetic order is undecided, since the lowest states are too close to rank with confidence.", "The gap depends on the order: in r²SCAN and on the same k-points, another state, with opposed spins and no net moment, has a gap that is 0.20 eV wider.", "Without a U, the gap in r²SCAN of a compound with moments on an open d shell can be several times too narrow."]}, "run_times": {"this_property": ["Our DFT code, r²SCAN single point with density of states (10 atoms, 7×7×7 k-mesh, 12×12×12 k-mesh for the density of states, spin-polarised): 1.8 min on 16 vCPUs (Intel Xeon)."]}}